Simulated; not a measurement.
{"formula": "Mn2FeNbO6", "space_group": "R3", "property": "band gap", "method": {"name": "HSE06, without phonons or spin–orbit coupling", "program": "dft", "known_error": "In our tests on 44 magnetic insulators of 3d metals, HSE06 missed the measured gap, mostly an edge of absorption, by 0.7 eV on average, and was usually too wide."}, "notes": ["Whether the gap is direct is judged in the zone of the magnetic cell, which is twice as large as the crystal's primitive cell and folds its bands.", "Excitations within a partly filled d shell can absorb light far below this gap.", "The remaining notes are on the crystal's structure and ground state.", "A non-collinear magnetic order, of which none was calculated, may be lower.", "r²SCAN+U can choose the wrong magnetic order, or give one to a crystal that really has none."], "structure": {"cell": {"a": 5.263, "c": 13.979}, "sites": [["Mn", "3a", 0, 0, 0], ["Mn", "3a", 0, 0, 0.4939], ["Fe", "3a", 0, 0, 0.719], ["Nb", "3a", 0, 0, 0.2156], ["O", "9b", 0.0491, 0.3416, 0.2804], ["O", "9b", 0.0529, 0.7011, 0.7816]], "relaxed_in": "r²SCAN+U (U = 1.7 eV on Mn and 2.5 eV on Fe)", "starting_structure": "a calculated one from the Materials Project"}, "values": {"band_gap_eV": 2.76, "gap_type": "indirect", "least_direct_gap_eV": 2.8, "sizes_of_the_largest_moments_within_atomic_spheres_μB": {"Mn": 4.19, "Fe": 3.94}}, "ground_state": {"method": "r²SCAN+U", "program": "dft", "energy_above_hull_meV_per_atom": 36, "band_gap_eV": 1.85, "magnetic_order": "antiferromagnetic"}, "run_times": {"this_property": ["HSE06 single point with band energies (20 atoms, 32 k-points, bands at 4 k-points, spin-polarised): 68 s on 16 vCPUs (AMD EPYC)."]}}